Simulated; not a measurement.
{"formula": "Sc5Se2", "space_group": "C2/c", "property": "Bader charges", "method": {"name": "r²SCAN, with Bader's analysis of the density", "program": "our DFT code", "known_error": "In our tests on over 100 crystals, our DFT code's and VASP's mean charges of an element differed by 0.01 e in the median, and by about 0.3 e at most, in perchlorates, where our DFT code's match a calculation with all the electrons."}, "notes": ["Sites are numbered by element in the order of the structure's list, and are given only where an element's atoms differ by 0.05 e or more.", "A Bader charge is not an oxidation state: in a salt it's usually smaller, and in an alloy it also counts how the atoms share the space.", "Our own script averages the atoms' charges, and gives any maximum of the density on a bond between two like atoms of a non-metal or metalloid to those atoms.", "Electrons between the atoms, as in an electride, count as an atom's unless the density has a maximum there."], "values": {"mean_charges_e": {"Sc": 0.73, "Se": -1.84}, "charges_of_unlike_sites_e": {"Sc1": 0.59, "Sc2": 0.66, "Sc3": 0.88}, "mean_basin_volumes_Å3": {"Sc": 18.8, "Se": 30.1}}, "structure": {"cell": {"a": 15.252, "b": 6.277, "c": 6.493, "beta": 96.8}, "sites": [["Sc", "4e", 0, 0.1195, 0.25], ["Sc", "8f", 0.0987, 0.4414, 0.925], ["Sc", "8f", 0.2225, 0.1304, 0.2863], ["Se", "8f", 0.1127, 0.1702, 0.6013]], "relaxed_in": "r²SCAN", "starting_structure": "a calculated one from the Alexandria database"}, "ground_state": {"method": "r²SCAN", "program": "our DFT code", "energy_above_hull_meV_per_atom": 78, "magnetic_order": "none"}, "run_times": {"this_property": ["Our DFT code, r²SCAN single point with Bader charges (14 atoms, 320 k-points): 32 s on 16 vCPUs (AMD EPYC)."]}}